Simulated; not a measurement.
{"formula": "CuMnInSe3", "space_group": "Cm", "property": "refractive index and optical absorption", "method": {"name": "r²SCAN+rVV10 by independent particles, moved to HSE06's gap, without excitons, local fields, phonons or spin–orbit coupling", "program": "dft", "known_error": "We have no test on magnets, and in our tests on 54 other crystals with direct gaps over 1.2 eV, it missed the refractive index measured below the gap by 3% on average."}, "notes": ["Spin–orbit coupling, which is left out, may change the gap and this spectrum.", "HSE06 can hold up moments and open a false gap in a compound that is really a metal, as many with one d electron or a mixed valence are.", "The onsets share the error of HSE06's gap. In our tests on 44 magnetic insulators of 3d metals, HSE06 missed the measured gap, mostly an edge of absorption, by 0.7 eV on average, and was usually too wide.", "The remaining notes are on the crystal's structure and ground state.", "Without a U, the gap in r²SCAN+rVV10 of a compound with moments on an open d shell can be several times too narrow.", "r²SCAN+rVV10 can choose the wrong magnetic order, or give one to a crystal that really has none."], "caution": "Some of these results are doubtful; see the notes after them.", "values": {"refractive_index_at_long_wavelengths": 2.76, "electronic_permittivity": 7.6, "refractive_index_at_589_nm": 3.14, "refractive_index_at_589_nm_by_polarisation": {"nearly perpendicular to the ac plane": 3.1, "at 24° from a": 3.15, "at 50° from c": 3.18}, "birefringence_at_long_wavelengths": 0.084, "birefringence_at_589_nm": 0.082, "abbe_number": null, "onset_of_direct_absorption_at_1_per_μm_eV": 1.45, "onset_above_band_gap_eV": 0.13, "onset_of_direct_absorption_at_10_per_μm_eV": 2.32, "direct_absorption_at_589_nm_per_μm": 7.4, "efficiency_of_an_ideal_solar_cell_0.5_μm_thick_by_direct_absorption_percent": 30.3}, "structure": {"cell": {"a": 13.602, "b": 4.104, "c": 5.775, "beta": 115.13}, "sites": [["Cu", "2a", 0, 0, 0], ["Mn", "2a", 0.3407, 0, 0.3521], ["In", "2a", 0.6657, 0, 0.6893], ["Se", "2a", 0.1631, 0, 0.402], ["Se", "2a", 0.4975, 0, 0.7837], ["Se", "2a", 0.8455, 0, 0.1049]], "relaxed_in": "r²SCAN+rVV10", "starting_structure": "a calculated one, made by putting other elements into a structure from the Materials Project or the Crystallography Open Database and relaxing it with the learned potential PET-OMat"}, "ground_state": {"method": "r²SCAN+rVV10", "program": "dft", "energy_above_hull_meV_per_atom": 24, "magnetic_order": "antiferromagnetic"}, "notes_on_the_results": {"notes": ["Every transition is moved up by 0.73 eV, which makes the least direct gap 1.32 eV, as in HSE06. That is also its band gap.", "The transition across r²SCAN+rVV10's least direct gap is weak: its Kane energy 2|p|²/m is 0.95 eV, as a mean over polarisations. The first transition at that point whose mean Kane energy is 1 eV or more lies 0.19 eV higher.", "Some polarisation reaches 1 per μm at 1.33 eV, and at 1.54 eV all of them do, a spread of 0.21 eV. The first polarisation lies at 3° from b and the last perpendicular to the bc plane, 89° apart.", "Up to 8 eV, the mean ε₂, smoothed, has peaks of 7.2 at 3.4 eV and 8.1 at 5.9 eV.", "Light of 589 nm lies above the direct gap, so the index there is the real part of a complex one, which we haven't tested and which can change fast with the wavelength. The mean index rises by 0.0173 from 656 to 486 nm, for an Abbe number of 124.2, which doesn't count, since the crystal absorbs at or near those wavelengths.", "Sunlight (AM1.5G) offers 35.4 mA/cm² above the band gap of 1.32 eV, of which a film 500 nm thick on a mirror, with no reflection at its front, absorbs 32.2. With only the radiative loss of a perfect absorber with that gap, a film's efficiency would be 30.3%. That is as uncertain as the absorption near the edge.", "The shift exceeds the gap that it corrects, so the strength of the absorption near the edge is uncertain. Where that absorption is strong, the index is uncertain too, even at long wavelengths. In a magnet one shift for all transitions is crude, and those within an ion's own shell, which colour many such crystals, are missing."]}, "run_times": {"this_property": ["HSE06 single point with band energies (12 atoms, 24 k-points, bands at 4 k-points, spin-polarised): 92 s on 16 vCPUs (AMD EPYC).", "r²SCAN+rVV10 single point with independent-particle optics, 2 runs (12 atoms, 144 k-points, spin-polarised): 71 s (1 k-point for the optics, 29 empty bands) and 23 min (64 empty bands) on 16 vCPUs (AMD EPYC).", "Together these used 7.0 vCPU-hours."]}}